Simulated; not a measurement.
{"material": "amorphous Dy₀.₈Zn₀.₂O₁.₄ on InP", "family": "amorphous insulators on silicon, germanium and other cubic channels", "design": {"channel": "InP", "host": "Dy", "guest": "Zn", "share": 0.2, "nitrogen": 0}, "what": "one periodic stack of amorphous Dy₀.₈Zn₀.₂O₁.₄ and InP(001), with two interfaces", "formula": "Dy48In48Zn12O96P40", "method": "A stack is periodic, with two abrupt interfaces on InP(001), and has no native oxide, interlayer, hydrogen or fixed charge. Both of the channel's faces end in In. The insulator has just enough extra anions to take the electrons of the faces' cut bonds. The insulator was melted and quenched between the faces by the learned potential PET-MAD, with every mass set to 25 u, under restraints that keep the channel whole, its back bonds free of anions, the anions apart and the film unpolarised. Then r²SCAN relaxed it for up to about eight steps at one k-point, with the channel's inner planes held, and lined up the two sides by the potentials at their atoms. The insulator's edges are medians over 6 cells of the glass alone, which PET-MAD quenched and r²SCAN relaxed. They are from PBE0 with 1/ε∞ of exact exchange, in one snapshot of PET-MAD's zero-point and 300 K vibrations. The channel's edges are HSE06's at r²SCAN's lattice, with the valence edge raised as spin–orbit coupling raises r²SCAN's. The code is our DFT code, but for the channel's lattice and spin–orbit shift and the glass's ε∞, which are VASP's.", "check_against_measurements": {"summary": "This method failed its check, against internal photoemission from one group on 12 channels and photoemission from seven groups on silicon. Between channels, a change in the insulator's conduction edge over the channel's valence edge was 0.68 eV off (root mean square), where 0.5 was allowed and predicting no change gives 0.70. A change of insulator was 0.69 eV off for electrons, against 0.64, and 0.87 for holes, against 0.92. Without silica, both were about twice as far off as predicting no change. Against internal photoemission, the conduction edges of insulators other than silica lay 0.5 eV too low on silicon, on average, and 0.5 eV too high on germanium. Barriers for holes were 0.7 eV too high on average, and Al₂O₃'s and HfO₂'s on silicon 0.9 to 2.3 eV too high. Nine of the alloy channels weren't compared, SiGe among them. The channel's gap, which the barrier for electrons subtracts, is unchecked, as are the density, the permittivity and the bonds.", "properties": {}}, "known_limit": "Where our DFT code holds a lanthanide's 4f shell in the core, it uses pslibrary's PAW files with an added f projector. That projector was set by agreement with VASP, so a repeat in VASP isn't wholly independent.", "caveats": ["The potential feels no long-range field, and it sets where the ions near the interface end up, and so the interface's dipole. Melting eight pairs again in r²SCAN moved their mean barriers by up to 0.7 eV, and the standard errors leave that out.", "A stack has a gap if r²SCAN gives it over 0.3 eV at its one k-point. The others are averaged in, and the mean is unsound if they are the majority.", "The learned potential treated Dy as Y. DFT has Dy with its 4f shell in the core, so the edges leave out any 4f levels.", "By our own rule, a cell is partly crystallised if its cations' strongest Bragg peak is over half a perfect crystal's. Glassy ones have 0.15 to 0.4 of it, and some lie between.", "The hybrid's gaps of these glasses can miss those of real films by about 2 eV either way. Silica's is 9.9 eV against a measured 8.9 (Afanas'ev and Stesmans, 2000)."], "this_stack": {"electron_barrier_ev": 1.935, "hole_barrier_ev": 1.825, "r2scan_gap_at_one_k_point_ev": 1.358}, "mean_of_all_stacks": {"electron_barrier_ev": 1.962, "hole_barrier_ev": 1.799, "percent_with_a_gap": 100.0}, "partly_crystallised": false, "strongest_bragg_peak_of_the_cations": 0.254, "mean_atom_of_the_channel_faces": {"bonds_to_insulator_anions": 2.375, "bonds_to_insulator_cations": 0.125, "bonds_along_the_face": 0.0, "share_with_under_four_bonds": 0.062}, "largest_force_left_ev_angstrom": 0.251, "quench_ps": 13.8, "structure_from_learned_potential": {"lattice_angstrom": [[11.81, 0.0, 0.0], [0.0, 11.81, 0.0], [0.0, 0.0, 33.142]], "sites_fractional": [["In", 0.0145, 0.0168, 0.4522], ["In", 0.294, 0.2631, 0.4646], ["In", 0.0319, 0.5213, 0.4414], ["In", 0.2475, 0.7695, 0.4508], ["In", 0.489, 0.0164, 0.4475], ["In", 0.7278, 0.2445, 0.4436], ["In", 0.5036, 0.4935, 0.4472], ["In", 0.7852, 0.7906, 0.4455], ["P", 0.1418, 0.3691, 0.4058], ["P", 0.3717, 0.1406, 0.4013], ["P", 0.1282, 0.8879, 0.402], ["P", 0.3752, 0.6314, 0.4073], ["P", 0.6227, 0.3792, 0.3977], ["P", 0.8805, 0.1339, 0.4049], ["P", 0.6253, 0.8828, 0.4038], ["P", 0.8774, 0.6319, 0.4037], ["In", 0.0079, 0.2572, 0.3581], ["In", 0.2543, 0.0071, 0.3571], ["In", 0.0061, 0.7566, 0.3573], ["In", 0.2541, 0.5032, 0.3589], ["In", 0.4992, 0.25, 0.3549], ["In", 0.7528, 0.0048, 0.3577], ["In", 0.5021, 0.751, 0.3589], ["In", 0.7537, 0.5055, 0.3565], ["P", 0.125, 0.125, 0.3118], ["P", 0.375, 0.375, 0.3118], ["P", 0.125, 0.625, 0.3118], ["P", 0.375, 0.875, 0.3118], ["P", 0.625, 0.125, 0.3118], ["P", 0.875, 0.375, 0.3118], ["P", 0.625, 0.625, 0.3118], ["P", 0.875, 0.875, 0.3118], ["In", 0.0, 0.0, 0.2673], ["In", 0.25, 0.25, 0.2673], ["In", 0.0, 0.5, 0.2673], ["In", 0.25, 0.75, 0.2673], ["In", 0.5, 0.0, 0.2673], ["In", 0.75, 0.25, 0.2673], ["In", 0.5, 0.5, 0.2673], ["In", 0.75, 0.75, 0.2673], ["P", 0.125, 0.375, 0.2227], ["P", 0.375, 0.125, 0.2227], ["P", 0.125, 0.875, 0.2227], ["P", 0.375, 0.625, 0.2227], ["P", 0.625, 0.375, 0.2227], ["P", 0.875, 0.125, 0.2227], ["P", 0.625, 0.875, 0.2227], ["P", 0.875, 0.625, 0.2227], ["In", 0.0, 0.25, 0.1782], ["In", 0.25, 0.0, 0.1782], ["In", 0.0, 0.75, 0.1782], ["In", 0.25, 0.5, 0.1782], ["In", 0.5, 0.25, 0.1782], ["In", 0.75, 0.0, 0.1782], ["In", 0.5, 0.75, 0.1782], ["In", 0.75, 0.5, 0.1782], ["P", 0.125, 0.125, 0.1336], ["P", 0.375, 0.375, 0.1336], ["P", 0.125, 0.625, 0.1336], ["P", 0.375, 0.875, 0.1336], ["P", 0.625, 0.125, 0.1336], ["P", 0.875, 0.375, 0.1336], ["P", 0.625, 0.625, 0.1336], ["P", 0.875, 0.875, 0.1336], ["In", 0.0032, 0.9969, 0.0877], ["In", 0.2503, 0.2481, 0.0867], ["In", 0.0012, 0.4957, 0.0888], ["In", 0.2482, 0.753, 0.0897], ["In", 0.5005, 0.9982, 0.0874], ["In", 0.7561, 0.2455, 0.09], ["In", 0.5084, 0.4898, 0.0909], ["In", 0.7507, 0.7525, 0.0886], ["P", 0.1126, 0.3589, 0.0389], ["P", 0.3795, 0.1256, 0.0382], ["P", 0.1184, 0.862, 0.0404], ["P", 0.3775, 0.6168, 0.0489], ["P", 0.6465, 0.383, 0.0475], ["P", 0.8789, 0.1235, 0.0434], ["P", 0.6242, 0.8724, 0.041], ["P", 0.89, 0.6362, 0.0465], ["In", 0.9633, 0.255, 0.9868], ["In", 0.2496, 0.9824, 0.0004], ["In", 0.0065, 0.7141, 0.9852], ["In", 0.2243, 0.5202, 0.01], ["In", 0.5376, 0.245, 0.0038], ["In", 0.7497, 0.0083, 0.9975], ["In", 0.5216, 0.7139, 0.0028], ["In", 0.7702, 0.5223, 0.9983], ["O", 0.1701, 0.8408, 0.5089], ["Zn", 0.5948, 0.8352, 0.7553], ["Zn", 0.5052, 0.2944, 0.7235], ["O", 0.8889, 0.1773, 0.6405], ["Dy", 0.3302, 0.4293, 0.6619], ["Dy", 0.4416, 0.26, 0.8663], ["Dy", 0.2451, 0.7811, 0.7922], ["O", 0.8278, 0.7266, 0.7956], ["Dy", 0.4483, 0.5924, 0.7525], ["Zn", 0.4749, 0.9067, 0.593], ["O", 0.325, 0.7283, 0.7359], ["O", 0.0685, 0.8111, 0.9383], ["O", 0.8834, 0.8088, 0.8731], ["O", 0.4116, 0.6954, 0.9534], ["O", 0.9951, 0.3057, 0.558], ["O", 0.7523, 0.9652, 0.666], ["O", 0.1329, 0.595, 0.9658], ["O", 0.9551, 0.4111, 0.6991], ["O", 0.184, 0.5684, 0.6742], ["Zn", 0.2072, 0.9526, 0.6171], ["O", 0.949, 0.1224, 0.9454], ["O", 0.1502, 0.1222, 0.4732], ["Dy", 0.9861, 0.1302, 0.5794], ["Dy", 0.9819, 0.2055, 0.8869], ["O", 0.9319, 0.1083, 0.5092], ["Zn", 0.4241, 0.8432, 0.9298], ["Dy", 0.0253, 0.1417, 0.6904], ["Zn", 0.0762, 0.4032, 0.6558], ["O", 0.4784, 0.8473, 0.7952], ["Dy", 0.2534, 0.2891, 0.7529], ["O", 0.6364, 0.6123, 0.9711], ["O", 0.191, 0.7772, 0.6213], ["Dy", 0.4956, 0.5214, 0.9258], ["O", 0.8347, 0.3327, 0.8848], ["O", 0.0793, 0.7174, 0.771], ["O", 0.5446, 0.3699, 0.9602], ["O", 0.3261, 0.9225, 0.5708], ["O", 0.6543, 0.07, 0.7955], ["O", 0.8989, 0.7468, 0.6185], ["Dy", 0.7883, 0.7538, 0.5641], ["O", 0.1483, 0.4376, 0.7742], ["Dy", 0.6987, 0.4856, 0.8427], ["O", 0.2972, 0.051, 0.6503], ["Dy", 0.7798, 0.3078, 0.6786], ["O", 0.0884, 0.0533, 0.8713], ["O", 0.6253, 0.2059, 0.7052], ["O", 0.9447, 0.4384, 0.4896], ["O", 0.8427, 0.9797, 0.58], ["O", 0.4535, 0.7771, 0.6348], ["O", 0.6041, 0.6991, 0.7233], ["O", 0.8233, 0.0489, 0.8705], ["Dy", 0.8489, 0.5955, 0.6529], ["O", 0.6041, 0.622, 0.8861], ["O", 0.9234, 0.8759, 0.4752], ["Dy", 0.2834, 0.2012, 0.6076], ["O", 0.9151, 0.6497, 0.5294], ["O", 0.6439, 0.8497, 0.8689], ["Zn", 0.0188, 0.752, 0.4986], ["Dy", 0.6912, 0.2968, 0.9263], ["O", 0.4246, 0.2681, 0.5684], ["O", 0.5475, 0.0054, 0.6317], ["O", 0.3576, 0.7973, 0.8793], ["O", 0.601, 0.5886, 0.7977], ["O", 0.1963, 0.3558, 0.5097], ["O", 0.2477, 0.9702, 0.8018], ["Dy", 0.0576, 0.5588, 0.7337], ["Dy", 0.7815, 0.8996, 0.8221], ["O", 0.84, 0.5789, 0.8715], ["O", 0.3476, 0.2348, 0.9223], ["Dy", 0.6552, 0.0067, 0.905], ["O", 0.2316, 0.3778, 0.6062], ["O", 0.4005, 0.8741, 0.4783], ["O", 0.7543, 0.3563, 0.7971], ["Dy", 0.4527, 0.0315, 0.7918], ["Dy", 0.2382, 0.4816, 0.8324], ["O", 0.6218, 0.178, 0.8808], ["O", 0.5749, 0.3964, 0.8802], ["O", 0.9946, 0.5129, 0.6191], ["Dy", 0.9191, 0.9174, 0.6418], ["O", 0.9768, 0.9663, 0.7047], ["Zn", 0.5966, 0.5787, 0.6798], ["Dy", 0.2527, 0.9604, 0.869], ["Dy", 0.0344, 0.2662, 0.4963], ["Zn", 0.5259, 0.3253, 0.6129], ["O", 0.924, 0.5181, 0.779], ["O", 0.8458, 0.3819, 0.9671], ["O", 0.62, 0.6049, 0.475], ["O", 0.4288, 0.3789, 0.4879], ["O", 0.1839, 0.5809, 0.5663], ["O", 0.677, 0.6769, 0.6404], ["Dy", 0.2588, 0.0156, 0.5166], ["O", 0.7237, 0.4879, 0.6942], ["O", 0.9524, 0.9345, 0.7981], ["O", 0.4151, 0.6506, 0.541], ["Dy", 0.2616, 0.7477, 0.5569], ["Dy", 0.5067, 0.7263, 0.8436], ["Zn", 0.1149, 0.6286, 0.6217], ["O", 0.1723, 0.1131, 0.5636], ["O", 0.8614, 0.1961, 0.7268], ["Dy", 0.9385, 0.3297, 0.7691], ["Dy", 0.7062, 0.0982, 0.6144], ["O", 0.4071, 0.0728, 0.8565], ["O", 0.063, 0.028, 0.6295], ["Dy", 0.9319, 0.829, 0.7449], ["O", 0.0753, 0.3348, 0.9232], ["O", 0.144, 0.7891, 0.8531], ["Dy", 0.9756, 0.6828, 0.833], ["O", 0.1223, 0.6466, 0.4708], ["Dy", 0.0687, 0.0651, 0.802], ["O", 0.654, 0.1099, 0.5527], ["Dy", 0.9556, 0.9428, 0.9098], ["Dy", 0.0288, 0.4884, 0.5519], ["Dy", 0.3276, 0.4418, 0.5521], ["O", 0.0918, 0.5613, 0.8722], ["O", 0.5426, 0.9593, 0.7184], ["O", 0.5066, 0.9733, 0.943], ["O", 0.2757, 0.9715, 0.9403], ["O", 0.4217, 0.2656, 0.657], ["Dy", 0.5379, 0.7575, 0.5038], ["O", 0.701, 0.5891, 0.5598], ["Zn", 0.3977, 0.0865, 0.9306], ["Dy", 0.9499, 0.4839, 0.9126], ["O", 0.4006, 0.4097, 0.7345], ["Dy", 0.7527, 0.1954, 0.8306], ["O", 0.6624, 0.1469, 0.9697], ["O", 0.3187, 0.4809, 0.8997], ["O", 0.1812, 0.3001, 0.6831], ["O", 0.6746, 0.2816, 0.6243], ["Dy", 0.7249, 0.0603, 0.729], ["O", 0.5897, 0.8077, 0.5662], ["O", 0.7839, 0.9108, 0.946], ["O", 0.7158, 0.8311, 0.5026], ["Dy", 0.7644, 0.595, 0.7548], ["O", 0.316, 0.3186, 0.8222], ["O", 0.3991, 0.1256, 0.4944], ["O", 0.9009, 0.6682, 0.7094], ["O", 0.3475, 0.622, 0.8128], ["Dy", 0.7699, 0.0159, 0.5155], ["O", 0.9496, 0.2081, 0.8206], ["O", 0.8778, 0.6228, 0.9523], ["Dy", 0.6086, 0.845, 0.6674], ["Dy", 0.5411, 0.6357, 0.5943], ["O", 0.6937, 0.3402, 0.4963], ["O", 0.7517, 0.8903, 0.7533], ["Dy", 0.448, 0.0894, 0.6819], ["Zn", 0.2337, 0.3516, 0.9194], ["O", 0.4004, 0.1604, 0.746], ["Dy", 0.7542, 0.7163, 0.9092], ["Dy", 0.7613, 0.5119, 0.5046], ["O", 0.452, 0.4758, 0.6061], ["O", 0.436, 0.5787, 0.6819], ["Dy", 0.5457, 0.2267, 0.5193], ["Dy", 0.1976, 0.6917, 0.9062], ["O", 0.6388, 0.1054, 0.4705], ["Dy", 0.3129, 0.7182, 0.6723], ["O", 0.096, 0.1863, 0.7529]]}, "structure_after_r2scan": {"lattice_angstrom": [[11.81, 0.0, 0.0], [0.0, 11.81, 0.0], [0.0, 0.0, 33.142]], "sites_fractional": [["In", 0.0007, 0.0175, 0.4515], ["In", 0.2835, 0.2618, 0.4622], ["In", 0.0239, 0.5154, 0.4421], ["In", 0.238, 0.7689, 0.4505], ["In", 0.4783, 0.0125, 0.4477], ["In", 0.7185, 0.242, 0.445], ["In", 0.4957, 0.489, 0.4454], ["In", 0.7734, 0.7867, 0.4453], ["P", 0.1388, 0.369, 0.4051], ["P", 0.3666, 0.139, 0.4004], ["P", 0.1212, 0.8888, 0.4017], ["P", 0.3681, 0.6305, 0.4066], ["P", 0.6198, 0.3771, 0.397], ["P", 0.8721, 0.1357, 0.4046], ["P", 0.6197, 0.8836, 0.4028], ["P", 0.8722, 0.6301, 0.4036], ["In", 0.0055, 0.2552, 0.3588], ["In", 0.2512, 0.0041, 0.3571], ["In", 0.0034, 0.7538, 0.3581], ["In", 0.2511, 0.5011, 0.3588], ["In", 0.497, 0.2473, 0.355], ["In", 0.7506, 0.0035, 0.3581], ["In", 0.4996, 0.7484, 0.3593], ["In", 0.7521, 0.5036, 0.3566], ["P", 0.125, 0.125, 0.3118], ["P", 0.375, 0.375, 0.3118], ["P", 0.125, 0.625, 0.3118], ["P", 0.375, 0.875, 0.3118], ["P", 0.625, 0.125, 0.3118], ["P", 0.875, 0.375, 0.3118], ["P", 0.625, 0.625, 0.3118], ["P", 0.875, 0.875, 0.3118], ["In", 0.0, 0.0, 0.2673], ["In", 0.25, 0.25, 0.2673], ["In", 0.0, 0.5, 0.2673], ["In", 0.25, 0.75, 0.2673], ["In", 0.5, 0.0, 0.2673], ["In", 0.75, 0.25, 0.2673], ["In", 0.5, 0.5, 0.2673], ["In", 0.75, 0.75, 0.2673], ["P", 0.125, 0.375, 0.2227], ["P", 0.375, 0.125, 0.2227], ["P", 0.125, 0.875, 0.2227], ["P", 0.375, 0.625, 0.2227], ["P", 0.625, 0.375, 0.2227], ["P", 0.875, 0.125, 0.2227], ["P", 0.625, 0.875, 0.2227], ["P", 0.875, 0.625, 0.2227], ["In", 0.0, 0.25, 0.1782], ["In", 0.25, 0.0, 0.1782], ["In", 0.0, 0.75, 0.1782], ["In", 0.25, 0.5, 0.1782], ["In", 0.5, 0.25, 0.1782], ["In", 0.75, 0.0, 0.1782], ["In", 0.5, 0.75, 0.1782], ["In", 0.75, 0.5, 0.1782], ["P", 0.125, 0.125, 0.1336], ["P", 0.375, 0.375, 0.1336], ["P", 0.125, 0.625, 0.1336], ["P", 0.375, 0.875, 0.1336], ["P", 0.625, 0.125, 0.1336], ["P", 0.875, 0.375, 0.1336], ["P", 0.625, 0.625, 0.1336], ["P", 0.875, 0.875, 0.1336], ["In", 0.0042, 0.9956, 0.0876], ["In", 0.249, 0.2485, 0.0865], ["In", 0.0018, 0.4948, 0.0882], ["In", 0.2479, 0.753, 0.0895], ["In", 0.5017, 0.9957, 0.0869], ["In", 0.7569, 0.2448, 0.0895], ["In", 0.5077, 0.4899, 0.0907], ["In", 0.7497, 0.7528, 0.0882], ["P", 0.1098, 0.3561, 0.0376], ["P", 0.3757, 0.1209, 0.0381], ["P", 0.1119, 0.8551, 0.0399], ["P", 0.3767, 0.6167, 0.0483], ["P", 0.6429, 0.3791, 0.0467], ["P", 0.8804, 0.1233, 0.0423], ["P", 0.6253, 0.8709, 0.0391], ["P", 0.8838, 0.6303, 0.0455], ["In", 0.9588, 0.2501, 0.9829], ["In", 0.2417, 0.9787, 0.0009], ["In", 0.9958, 0.7042, 0.9838], ["In", 0.2219, 0.5189, 0.01], ["In", 0.5335, 0.2384, 0.004], ["In", 0.7547, 0.0078, 0.995], ["In", 0.5195, 0.7112, 0.0009], ["In", 0.7631, 0.5146, 0.997], ["O", 0.1579, 0.8416, 0.5076], ["Zn", 0.5797, 0.8275, 0.7561], ["Zn", 0.4827, 0.2869, 0.7227], ["O", 0.8568, 0.1616, 0.641], ["Dy", 0.322, 0.4357, 0.6599], ["Dy", 0.4296, 0.2491, 0.8672], ["Dy", 0.2273, 0.7738, 0.7919], ["O", 0.8132, 0.719, 0.7944], ["Dy", 0.4327, 0.5884, 0.7525], ["Zn", 0.4542, 0.9034, 0.5928], ["O", 0.3093, 0.7231, 0.7362], ["O", 0.0548, 0.7996, 0.936], ["O", 0.8686, 0.7982, 0.8709], ["O", 0.407, 0.6885, 0.9523], ["O", 0.9788, 0.3141, 0.5623], ["O", 0.7307, 0.9575, 0.6664], ["O", 0.128, 0.591, 0.9659], ["O", 0.9434, 0.4009, 0.6975], ["O", 0.1762, 0.5642, 0.6747], ["Zn", 0.1881, 0.9382, 0.6194], ["O", 0.9298, 0.11, 0.9442], ["O", 0.1379, 0.1208, 0.4703], ["Dy", 0.9631, 0.1323, 0.5823], ["Dy", 0.9647, 0.1917, 0.8857], ["O", 0.9153, 0.1079, 0.5113], ["Zn", 0.4036, 0.8385, 0.9306], ["Dy", 0.9997, 0.131, 0.6891], ["Zn", 0.0295, 0.3787, 0.6444], ["O", 0.4612, 0.8363, 0.7952], ["Dy", 0.2484, 0.2836, 0.7626], ["O", 0.6305, 0.6063, 0.9686], ["O", 0.1796, 0.767, 0.6204], ["Dy", 0.4838, 0.5143, 0.9262], ["O", 0.8195, 0.3207, 0.8829], ["O", 0.0623, 0.7086, 0.7702], ["O", 0.5331, 0.3626, 0.9599], ["O", 0.3052, 0.9249, 0.5706], ["O", 0.6373, 0.0609, 0.795], ["O", 0.8763, 0.7415, 0.6165], ["Dy", 0.769, 0.752, 0.5626], ["O", 0.1406, 0.436, 0.7743], ["Dy", 0.6807, 0.4756, 0.8418], ["O", 0.2753, 0.0435, 0.6502], ["Dy", 0.7547, 0.2985, 0.6786], ["O", 0.072, 0.0422, 0.869], ["O", 0.6037, 0.1989, 0.704], ["O", 0.9367, 0.4298, 0.489], ["O", 0.8175, 0.9737, 0.5795], ["O", 0.4364, 0.7721, 0.6337], ["O", 0.5886, 0.6929, 0.7232], ["O", 0.8107, 0.0405, 0.8691], ["Dy", 0.832, 0.5922, 0.6521], ["O", 0.591, 0.6106, 0.8848], ["O", 0.9109, 0.8752, 0.4735], ["Dy", 0.2447, 0.1997, 0.6092], ["O", 0.8966, 0.6483, 0.5264], ["O", 0.6289, 0.8412, 0.8685], ["Zn", 0.0067, 0.7528, 0.4969], ["Dy", 0.6783, 0.2879, 0.9257], ["O", 0.4044, 0.2661, 0.5673], ["O", 0.5258, 0.9991, 0.6329], ["O", 0.3405, 0.7889, 0.8795], ["O", 0.5853, 0.5779, 0.7967], ["O", 0.1909, 0.3555, 0.5086], ["O", 0.2319, 0.9631, 0.8012], ["Dy", 0.043, 0.5492, 0.7318], ["Dy", 0.7673, 0.8908, 0.8212], ["O", 0.8237, 0.5681, 0.8696], ["O", 0.3321, 0.2301, 0.9217], ["Dy", 0.6429, 0.9972, 0.9053], ["O", 0.2245, 0.3872, 0.6063], ["O", 0.3923, 0.8658, 0.4764], ["O", 0.7392, 0.3469, 0.7959], ["Dy", 0.4396, 0.0208, 0.7915], ["Dy", 0.2221, 0.4813, 0.8336], ["O", 0.609, 0.1684, 0.8799], ["O", 0.5593, 0.3867, 0.88], ["O", 0.9746, 0.5138, 0.6167], ["Dy", 0.8961, 0.9096, 0.6399], ["O", 0.9651, 0.95, 0.7015], ["Zn", 0.5827, 0.5742, 0.6795], ["Dy", 0.2369, 0.9513, 0.8684], ["Dy", 0.0328, 0.2588, 0.5032], ["Zn", 0.5015, 0.3132, 0.6128], ["O", 0.9093, 0.509, 0.7771], ["O", 0.8335, 0.3726, 0.9646], ["O", 0.6122, 0.6024, 0.4724], ["O", 0.4198, 0.3738, 0.4848], ["O", 0.1678, 0.5802, 0.5642], ["O", 0.66, 0.6732, 0.6397], ["Dy", 0.2393, 0.0202, 0.517], ["O", 0.7088, 0.4813, 0.6932], ["O", 0.9353, 0.9326, 0.7956], ["O", 0.3995, 0.6461, 0.5404], ["Dy", 0.2469, 0.7469, 0.5562], ["Dy", 0.49, 0.7189, 0.8445], ["Zn", 0.1125, 0.6101, 0.6216], ["O", 0.1436, 0.1315, 0.5569], ["O", 0.8397, 0.1874, 0.7269], ["Dy", 0.9209, 0.3211, 0.7674], ["Dy", 0.6835, 0.0903, 0.6146], ["O", 0.3902, 0.0655, 0.8554], ["O", 0.0414, 0.009, 0.6231], ["Dy", 0.916, 0.8205, 0.7438], ["O", 0.0594, 0.3209, 0.9242], ["O", 0.1278, 0.7783, 0.8521], ["Dy", 0.9606, 0.6715, 0.8314], ["O", 0.1108, 0.6465, 0.4698], ["Dy", 0.0552, 0.0591, 0.7996], ["O", 0.6352, 0.1062, 0.5522], ["Dy", 0.9422, 0.9304, 0.9078], ["Dy", 0.0099, 0.4955, 0.55], ["Dy", 0.3146, 0.4393, 0.5519], ["O", 0.0752, 0.5501, 0.8716], ["O", 0.5219, 0.9527, 0.7194], ["O", 0.4906, 0.9683, 0.9418], ["O", 0.2602, 0.9656, 0.9398], ["O", 0.3912, 0.2603, 0.659], ["Dy", 0.5249, 0.7502, 0.5034], ["O", 0.6793, 0.5897, 0.5569], ["Zn", 0.3813, 0.0814, 0.9312], ["Dy", 0.932, 0.4718, 0.9106], ["O", 0.379, 0.4044, 0.7343], ["Dy", 0.7389, 0.1861, 0.8298], ["O", 0.6544, 0.1388, 0.9681], ["O", 0.3017, 0.4805, 0.9008], ["O", 0.1007, 0.2383, 0.6489], ["O", 0.6511, 0.2742, 0.6245], ["Dy", 0.7031, 0.052, 0.7287], ["O", 0.5716, 0.8067, 0.5652], ["O", 0.7745, 0.9022, 0.944], ["O", 0.7014, 0.8287, 0.5015], ["Dy", 0.749, 0.5865, 0.7543], ["O", 0.2981, 0.3129, 0.8251], ["O", 0.3853, 0.1197, 0.4934], ["O", 0.8854, 0.659, 0.7087], ["O", 0.332, 0.6166, 0.8127], ["Dy", 0.7546, 0.0139, 0.5158], ["O", 0.937, 0.1997, 0.819], ["O", 0.8684, 0.6116, 0.9499], ["Dy", 0.5888, 0.8385, 0.6684], ["Dy", 0.5246, 0.6341, 0.594], ["O", 0.6783, 0.3389, 0.4964], ["O", 0.7352, 0.8815, 0.7524], ["Dy", 0.425, 0.0822, 0.6818], ["Zn", 0.2185, 0.3492, 0.9206], ["O", 0.3857, 0.155, 0.7474], ["Dy", 0.7408, 0.7047, 0.9082], ["Dy", 0.7477, 0.5088, 0.5038], ["O", 0.4418, 0.4727, 0.6077], ["O", 0.4221, 0.5797, 0.6824], ["Dy", 0.5283, 0.224, 0.5191], ["Dy", 0.1831, 0.6813, 0.9058], ["O", 0.627, 0.1038, 0.47], ["Dy", 0.2968, 0.7165, 0.6728], ["O", 0.0864, 0.1878, 0.7499]]}, "definitions": "The barrier for holes is the channel's valence edge less the insulator's, and that for electrons is the insulator's conduction edge less the channel's. By our own rule, the glass's valence edge passes over one filled level for every 20 anions, which in oxides usually puts it 0.2 to 0.7 eV under the highest, and with nitrogen can put it further. Its conduction edge passes over up to as many empty levels that are spread over fewer than ten atoms.", "run_times": ["r²SCAN and HSE06 on the channel's crystal in our DFT code (8 atoms): 28 s on 16 vCPUs (AMD EPYC).", "melt, quench and vibrations of the glass with PET-MAD, 6 runs (108 atoms): 1,653 to 3,353 s each on 4 vCPUs (AMD EPYC).", "r²SCAN relaxation of the glass in our DFT code, 6 runs (108 atoms): 165 to 461 s each on 16 vCPUs (AMD EPYC, Intel Xeon).", "levels of the glass in our DFT code, once with HSE06 and twice with dielectric-dependent PBE0, 6 runs (108 atoms): 249 to 679 s each on 16 vCPUs (AMD EPYC, Intel Xeon).", "melt and quench of the insulator on the channel with PET-MAD, 10 runs (244 atoms): 631 to 1,243 s each on 16 vCPUs (AMD EPYC, Intel Xeon).", "r²SCAN relaxation of the stack in our DFT code, 10 runs (244 atoms): 230 to 444 s each on 16 vCPUs (AMD EPYC, Intel Xeon)."]}